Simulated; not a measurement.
{"property": "capture of carriers at a defect's level", "host": "α-Al₂O₃", "formula": "Al2O3", "space_group": "R-3c", "defect": "Y on a site of Al next to a vacancy of Al", "symbol": "Y_Al–v_Al", "level": "(-1/-2)", "series": ["Capture at the levels of Y_Al–v_Al in α-Al₂O₃", "Capture at the (-1/-2) level of Y_Al in α-Al₂O₃, alone and with a neighbouring defect", "Capture at the (-1/-2) level of v_Al in α-Al₂O₃, alone and with a neighbouring defect"], "method": "Every value is calculated by DFT, and not measured, in our plane-wave PAW DFT code. Each is under its method's name: the screened hybrid HSE06; DD-r²SCAN, which is r²SCAN with a share of 1/ε∞ = 0.322 of unscreened exact exchange; the middle-range hybrid HISS; or plain r²SCAN, whose gap is too narrow. The cell has 190 sites, on r²SCAN's lattice, with one mean-value k-point and smooth cutoffs centred on 510 eV (HSE06 and HISS) and 540 eV (DD-r²SCAN and r²SCAN). Each charge's start came from a search of many sites, shapes and spins in r²SCAN and HSE06, on an earlier build. HSE06 relaxed those starts. To find two states that a downhill path joins, one charge's structure is then given the other charge and relaxed. Each method relaxed both states at those spins, and followed each along the line through the minima, with closed shells kept unpolarised. Lower electronic states were searched for at both minima's structures, and not at the other points. The points take a looser SCF tolerance than the default, which moved a test's energy by under 0.2 meV. Where the carrier leaves its orbital on the defect, the difference of the two curves is extended as a straight line. Levels have Kumagai and Oba's correction (Phys. Rev. B 89, 195205), and count from that method's own band edges. The ions beyond the cell are added, as a second vibration that a point charge displaces, to the relaxation energies, Huang–Rhys factors, light, barriers and cross-sections. Cross-sections follow Alkauskas, Yan and Van de Walle (Phys. Rev. B 90, 075202), on each method's anharmonic curves. All take HSE06's electron–phonon coupling with the bands within 26 meV of the edge, uncorrected for the cell's charge, and a point charge's Sommerfeld factor at HSE06's harmonic mean mass. That analysis is by our own code. There is no spin–orbit coupling, dispersion term, vibrational entropy or narrowing of the gap by vibrations.", "lab_check": {"result": "This kind missed most of the marks that were set before it was compared with measurements. Only its levels passed. The figures are HSE06's, mostly for Si, Ge and GaN, and no gate oxide or silicon nitride was checked.", "levels": "Passed in HSE06 and DD-r²SCAN, and missed in the other two. 55 of 57 were found, and missed by 0.13 eV on average (10% of the gap), and by up to 0.67. DD-r²SCAN's missed by 0.13, HISS's by 0.18 and r²SCAN's by 0.28. Differences within a host missed by 0.14 eV, which is 90% of their mean size, though those over 0.2 eV had the right sign in 93% of pairs. The only three in oxides (Ga₂O₃ and ZnO) were all about 0.4 eV too shallow (34 to 71% of their depth). HSE06's gaps of GaN and AlN are 8% too narrow, and the other hybrids' 5 to 16% too wide. Oxides' gaps may be further off.", "relaxation_energies": "Missed. 20 were too large by 0.17 eV on average (53% of the measured mean), as an offset and not a factor, and the other hybrids' were larger still. In GaN about 0.07 eV of that comes from how the measured ones are defined. Changes within a host were good to 28%, and those over 0.1 eV had the right sign in 96% of pairs. Ten phonon energies were 37% too low, largely as they leave out the ions beyond the cell.", "light": "Missed. All 16 energies were too low, by 0.45 eV on average (17%; DD-r²SCAN's missed by 12% and HISS's by 11%) and by up to 1.3 in ZnO, though changes over 0.2 eV within a host all had the right sign. Ten widths in GaN were within 11% on average, but their order was unreliable.", "cross_sections": "Missed badly. 30 of 44 got a value. The 16 that release under three times their relaxation energy were off by a median factor of 10, and by up to 10⁵. The other 14 were off by a median factor of about 6,000, and by up to 10¹⁰ or more, nearly all too low, as were all 7 at attractive centres.", "barriers": "Missed. The cross-sections' own had a value for only 11, which missed by 0.02 eV on average, or as much as their size. Of the 16 classical barriers on the curves, 8 were under 0.1 eV, and the rest were 0.12 to 2.3 eV. So a high barrier or a small cross-section here doesn't show that the real capture is slow."}, "known_error": "A random sample, of 69 levels of 25 defects, was repeated in HSE06 in a cell about twice as large, at one k-point. In gaps over 2 eV the levels moved by 0.3% of the gap on average, the relaxation energies by 1.5% of their mean and the barriers by 5% of theirs. In narrower gaps those were 1.3%, 7% and 27%, the last mostly in a few cases. Cross-sections typically moved under twofold, but at worst by over 10⁵ (in Ge). By the later, fuller set of those repeats, about one in nine distances between the minima, and one in seven Huang–Rhys factors, moved by 10% or more. Searching 26 crossings in all coordinates changed their barriers by about 20% of their mean, and lowered 5 by over 0.1 eV. In a small cell, VASP's HSE06 repeated 172 sums of the two relaxation energies to 0.3% of their mean in the wider gaps, and to 0.5% in the narrower. In one more it ended in another electronic state, and was 55% higher. A barrier that rests on an extended curve is rough. Searching 61 defects again, with three times the random moves, found a lower state at 7 of their 183 stable charges (4%).", "definitions": "Q is the mass-weighted distance along the straight line from the higher charge's minimum (x = 0) to the lower's (x = 1). A charge's relaxation energy is its energy at the other's structure above its own minimum. Its phonon energy is from the cell's curvature along Q about that minimum, and its Huang–Rhys factor counts the phonons in its relaxation. A barrier on the curves is the least classical energy at which the two states meet, with the carrier at its band's edge. Tunnelling or a crossing off the line can make a real activation energy far lower, and a repulsive centre's field adds to it. Marcus's is (released − λ)²/4λ, for the mean relaxation energy λ, where the two are within twofold. A capture is inverted if it releases more than the final charge's relaxation energy. Light's energies are vertical ones, between the level and that band's edge. They're given where they lie in the gap and both charges keep the carrier on the defect, and don't show that it glows. A width is at half height, for a Gaussian. It takes one vibration along the line for all those in the cell, and so is narrower than they would give wherever soft and stiff ones both take part. A cross-section is for direct capture by many phonons alone, into one final structure, and is the coefficient over √(3kT/m), with the density-of-states mass. It leaves out capture through excited or hydrogen-like states, other vibrations, Auger capture and light, so a real one can be far larger. The carrier is taken to be in its band, though many oxides trap holes by themselves. A host's atom between the sites, with an empty site beside it, has sometimes just swung aside by about 1 Å, with its bonds whole. A small v is a vacancy.", "notes_with_values_in_HSE06_unless_they_name_another_method": ["Some of these results are doubtful; see the notes after them."], "band_gap_eV": {"HSE06": 8.11, "DD-r²SCAN": 10.15, "HISS": 9.45, "r²SCAN": 7.15}, "level_above_valence_band_eV": {"HSE06": 2.01, "DD-r²SCAN": 2.93, "HISS": 2.69, "r²SCAN": 0.83}, "distance_between_the_minima_u½Å": {"HSE06": 2.81, "DD-r²SCAN": 2.77, "HISS": 2.77, "r²SCAN": 3.28}, "longest_move_of_an_atom_Å": {"HSE06": 0.47, "DD-r²SCAN": 0.47, "HISS": 0.47, "r²SCAN": 0.52}, "part_of_each_relaxation_energy_from_ions_beyond_the_cell_eV": 0.39, "states": [{"charge": -1, "net_spin_μB": 0, "structure_in_HSE06": "One Al lies between the sites, with 6 O at 1.86 to 1.98 Å. One Y lies 0.44 Å from a 6-fold site of Al, with 7 O at 2.09 to 2.83 Å. A 6-fold site of Al is empty, 1.81 Å from the Al and 5.11 Å from the Y. A 6-fold site of Al is empty, 2.03 Å from the Al and 2.46 Å from the Y. The two empty sites are 3.85 Å apart. Those two atoms are 3.61 Å apart. Of the host's other atoms, these have drawn together: O–O from 2.53 to 1.44 Å. Of the host's other atoms, these have drawn apart: Al–O from 1.86 to 2.45 Å.", "relaxation_energy_eV": {"HSE06": 2.17, "DD-r²SCAN": 2.91, "HISS": 3.05, "r²SCAN": 0.75}, "phonon_energy_meV": {"HSE06": 92, "DD-r²SCAN": 95, "HISS": 98, "r²SCAN": 84}, "Huang_Rhys_factor": {"HSE06": 23.0, "DD-r²SCAN": 30.0, "HISS": 31.0, "r²SCAN": 7.9}}, {"charge": -2, "net_spin_μB": 1, "structure_in_HSE06": "One Al lies between the sites, with 6 O at 1.86 to 1.97 Å. One Y lies 0.37 Å from a 6-fold site of Al, with 7 O at 2.06 to 2.87 Å. A 6-fold site of Al is empty, 1.82 Å from the Al and 5.11 Å from the Y. A 6-fold site of Al is empty, 2.03 Å from the Al and 2.50 Å from the Y. The two empty sites are 3.85 Å apart. Those two atoms are 3.62 Å apart.", "relaxation_energy_eV": {"HSE06": 4.81, "DD-r²SCAN": 5.11, "HISS": 5.22, "r²SCAN": 4.59}, "phonon_energy_meV": {"HSE06": 58, "DD-r²SCAN": 63, "HISS": 63, "r²SCAN": 50}, "Huang_Rhys_factor": {"HSE06": 80.0, "DD-r²SCAN": 79.0, "HISS": 80.0, "r²SCAN": 88.0}}], "electron_capture": {"reaction": "Y_Al–v_Al(-1) + e⁻ → Y_Al–v_Al(-2)", "centre": "repulsive", "energy_released_eV": {"HSE06": 6.11, "DD-r²SCAN": 7.22, "HISS": 6.75, "r²SCAN": 6.32}, "barrier_rests_on_an_extended_curve_in": "HSE06, DD-r²SCAN, HISS and r²SCAN", "barrier_on_the_curves_eV": {"r²SCAN": "0.2 to 0.4, by where the extension begins"}, "Marcus's_barrier_eV": {"DD-r²SCAN": 0.64, "HISS": 0.42}, "emitted_light_eV": {"HSE06": 1.3, "DD-r²SCAN": 2.11, "HISS": 1.53, "r²SCAN": 1.73}, "its_width_at_0_K_eV": {"DD-r²SCAN": 1.45}, "absorbed_light_that_frees_the_carrier_eV": {"DD-r²SCAN": 10.13, "r²SCAN": 7.08}, "doubts_on_the_cross_section": "In HSE06, DD-r²SCAN and HISS the curves cross close to the minimum at which the coupling was taken, where a coupling that is linear in the move vanishes, so the cross-section may be off tenfold or more, mostly by being too small.", "direct_multiphonon_cross_section_at_300_K_cm²": {"HSE06": 4.3e-20, "DD-r²SCAN": 5.2e-21, "HISS": 2.6e-20}, "its_range_among_the_hybrids_in_decades": 0.9, "in_HSE06": {"coupling_eV_per_u½Å": 0.028, "coupling_taken_at": "Y_Al–v_Al(-1)", "Sommerfeld_factor_at_300_K": 0.011, "coefficient_at_300_K_cm³_per_s": 8e-13, "cross_section_cm²": {"150 K": 1.1e-20, "450 K": 8.9e-20}, "its_activation_energy_near_300_K_eV": 0.05}}, "hole_capture": {"reaction": "Y_Al–v_Al(-2) + h⁺ → Y_Al–v_Al(-1)", "centre": "attractive", "energy_released_eV": {"HSE06": 2.01, "DD-r²SCAN": 2.93, "HISS": 2.69, "r²SCAN": 0.83}, "barrier_on_the_curves_eV": {"HSE06": 0.02, "DD-r²SCAN": 0.0, "HISS": 0.05, "r²SCAN": 0.0}, "Marcus's_barrier_eV": {"DD-r²SCAN": 0.07, "HISS": 0.13}, "emitted_light_eV": {"r²SCAN": 0.08}, "absorbed_light_that_frees_the_carrier_eV": {"HSE06": 6.82, "DD-r²SCAN": 8.04, "HISS": 7.91, "r²SCAN": 5.42}, "doubts_on_the_cross_section": "A value over 2.0e-14 cm² passes what s-wave scattering allows at 300 K, so it only shows that the capture is very fast.", "direct_multiphonon_cross_section_at_300_K_cm²": {"HSE06": 4.2e-14, "DD-r²SCAN": 4.1e-14, "HISS": 1.8e-14, "r²SCAN": 8.3e-15}, "its_range_among_the_hybrids_in_decades": 0.4, "in_HSE06": {"coupling_eV_per_u½Å": 0.0076, "coupling_taken_at": "Y_Al–v_Al(-1)", "Sommerfeld_factor_at_300_K": 31.0, "coefficient_at_300_K_cm³_per_s": 3.3e-07, "cross_section_cm²": {"150 K": 8.4e-14, "450 K": 2.7e-14}, "its_activation_energy_near_300_K_eV": -0.03}}, "agreement_between_methods": {"the_level_lies": {"in the gap's lower half": "HSE06, DD-r²SCAN, HISS and r²SCAN"}, "the_lower_barrier_on_the_curves_is": {"the hole's": "HSE06, DD-r²SCAN and HISS"}, "the_electron's_capture_is": {"inverted": "HSE06, DD-r²SCAN, HISS and r²SCAN"}, "the_hole's_capture_is": {"not inverted": "HSE06 and HISS", "inverted": "DD-r²SCAN and r²SCAN"}, "range_of_λ_among_the_hybrids_as_percent_of_its_mean": 17}, "atoms_in_HSE06": {"orbital_that_takes_the_carrier": "By Löwdin's projections at x = 0.5 and one k-point, which can make like atoms differ, it has 42% on O4 (mostly p) and 38% on O1 (mostly p), and 2% on the half of the atoms that is furthest from the defect.", "bonds_and_near_distances_that_change_most_Å_from_-1_to_-2": ["O4–O1 1.443 → 2.143", "Al5–O4 2.453 → 1.868", "O4–O2 3.755 → 4.089", "O4–O8 2.605 → 2.855", "O5–O1 3.574 → 3.779", "Al4–O1 1.929 → 1.794", "Al2–O14 1.891 → 1.997", "O13–Y1 3.150 → 3.255", "O1–Y1 2.156 → 2.057"], "shortest_distances_between_a_vacancy's_neighbours_Å": ["O–O 1.44 → 2.14 (2.53 in the perfect crystal)", "O–O 2.51 → 2.59 (2.53 in the perfect crystal)", "O–O 2.59 → 2.69 (2.73 in the perfect crystal)", "O–O 2.62 → 2.72 (2.53 in the perfect crystal)", "O–O 2.68 → 2.68 (2.53 in the perfect crystal)", "O–O 2.68 → 2.68 (2.53 in the perfect crystal)"], "columns": "atom | place at x = 0, in Å from the defect's middle | move to x = 1, in Å | moments at x = 0 and 1, in μB | Bader charges likewise", "nearest_atoms": ["Al1 | 0.00 -0.60 0.73 | -0.01 0.00 -0.01 | 0.00 0.00 | 2.58 2.58", "Y1 | 0.02 1.77 -1.98 | -0.03 0.06 0.03 | 0.00 0.03 | 2.25 2.24", "O1 | 0.99 -0.02 -2.68 | 0.01 0.25 -0.07 | 0.00 0.41 | -0.92 -1.27", "O2 | -0.75 0.82 -0.21 | -0.01 0.01 0.02 | 0.00 0.00 | -1.66 -1.67", "O3 | 0.73 -2.08 1.62 | 0.00 0.00 -0.01 | 0.00 0.00 | -1.73 -1.73", "O4 | 0.95 -1.47 -2.66 | -0.10 -0.45 -0.11 | 0.00 0.41 | -0.84 -1.33", "O5 | -0.91 -1.94 -0.34 | -0.01 -0.01 0.01 | 0.00 0.00 | -1.72 -1.72", "O6 | 0.94 0.79 1.64 | 0.00 0.00 -0.01 | 0.00 0.00 | -1.72 -1.72", "O7 | -1.69 -0.50 1.65 | 0.00 0.00 0.01 | 0.00 0.00 | -1.72 -1.72", "O8 | 1.69 -0.70 -0.29 | -0.03 -0.01 -0.03 | 0.00 0.00 | -1.72 -1.72", "O9 | -1.48 -0.49 -2.78 | -0.01 -0.01 0.04 | 0.00 0.00 | -1.69 -1.70", "O10 | -1.89 2.30 -2.68 | -0.03 0.00 0.00 | 0.00 0.00 | -1.65 -1.66", "O11 | -0.77 0.75 4.00 | 0.01 0.00 0.00 | 0.00 0.00 | -1.71 -1.71", "O12 | -0.79 -1.93 3.99 | 0.00 0.00 0.00 | 0.00 0.00 | -1.71 -1.71", "Al2 | 2.44 -1.91 -1.66 | -0.12 0.01 -0.07 | 0.00 0.01 | 2.59 2.59", "Al3 | -0.11 -0.62 -4.12 | 0.08 -0.02 0.13 | 0.00 0.01 | 2.58 2.59", "O13 | 1.61 2.00 -4.69 | 0.03 0.03 -0.06 | 0.00 0.02 | -1.72 -1.72", "Al4 | 2.54 0.68 -3.59 | -0.02 0.03 0.01 | 0.00 0.01 | 2.58 2.58", "Al5 | -0.08 -3.48 -3.60 | 0.05 0.11 0.08 | 0.00 0.02 | 2.58 2.58", "O14 | 3.88 -1.95 -0.43 | -0.03 -0.01 -0.02 | 0.00 0.00 | -1.73 -1.73"]}, "curves_in_HSE06": {"columns": "x | Q in u½Å | the cell's energy in eV above its own minimum, of Y_Al–v_Al(-1) | of Y_Al–v_Al(-2). Brackets mark a point that the curve leaves out, as one charge's electrons are changing their state there or before it, and a dash one that wasn't obtained.", "points": ["-0.44 | -1.23 | 2.662 | –", "-0.35 | -0.97 | 1.448 | (7.976)", "-0.25 | -0.69 | 0.627 | (6.861)", "-0.17 | -0.48 | 0.274 | (6.130)", "0.00 | 0.00 | 0.000 | 4.415", "0.25 | 0.70 | 0.352 | 2.215", "0.50 | 1.40 | 1.034 | 0.870", "0.75 | 2.10 | 1.579 | 0.199", "1.00 | 2.81 | 1.775 | 0.000", "1.21 | 3.38 | (1.875) | 0.134", "1.43 | 4.02 | (2.261) | 0.669", "1.59 | 4.47 | (2.958) | 1.473", "1.74 | 4.89 | – | 2.660"]}, "host_crystal": {"primitive_cell_Å": ["-4.7596 0.0000 0.0000", "2.3798 -4.1219 0.0000", "-2.3798 1.3740 4.3321"], "supercell_matrix": [[-2, -3, -1], [0, 2, -1], [3, 0, -1]], "nearest_image_Å": 12.7, "means_over_directions_in_r²SCAN": {"optical_permittivity": 3.1, "static_permittivity": 10.1, "mean_longitudinal_optical_phonon_meV": 108}, "masses_of_one_band_and_valley_in_HSE06": {"electron": {"density_of_states": 0.38, "harmonic_mean": 0.38}, "hole": {"density_of_states": 2.1, "harmonic_mean": 0.9}}}, "notes_on_the_results": {"notes_with_values_in_HSE06_unless_they_name_another_method": ["In r²SCAN the search's lowest Y_Al–v_Al(-1) had a net spin of 2 μB, but that method's values here are at HSE06's spin.", "At the other charge's structure Y_Al–v_Al(-1) has a lower electronic state than the one whose values are given: by 0.69 eV in HSE06 (net spin 0 μB), 1.18 eV in DD-r²SCAN (net spin 2 μB), 0.97 eV in HISS (net spin 2 μB) and 0.29 eV in r²SCAN (net spin 2 μB).", "This Y_Al–v_Al(-2) lies 0.03 eV above the lowest that was found at that charge. The level between the two charges' lowest states is at 1.97 eV from the valence band's edge.", "Y_Al–v_Al(-2) is never the lowest charge (a negative U), by at least 0.02 eV: -1 and -3 are equal at 1.96 eV from the valence band's edge.", "In r²SCAN a curve has a hump between the minima, so the straight line is a poor path, and its barriers, phonon energies and cross-sections may be far off."]}, "run_times": ["HSE06 relaxation and search for lower electronic states in our DFT code, 3 runs (189 atoms): 19 to 31 s each on one H100.", "HSE06 in our DFT code: both charges' relaxations, the points of both curves, and the searches for lower electronic states (189 atoms): 224 s on one H100.", "HSE06 relaxation of the perfect supercell, and band edges in the primitive cell, in our DFT code (190 atoms): 22 s on one H200.", "HSE06 electron–phonon couplings with the band edges in our DFT code (189 atoms): 54 s on one H100.", "DD-r²SCAN in our DFT code: both charges' relaxations, the points of both curves, and the searches for lower electronic states (189 atoms): 282 s on one H100.", "DD-r²SCAN relaxation of the perfect supercell, and band edges in the primitive cell, in our DFT code (190 atoms): 14 s on one H200.", "HISS in our DFT code: both charges' relaxations, the points of both curves, and the searches for lower electronic states (189 atoms): 346 s on one H100.", "HISS relaxation of the perfect supercell, and band edges in the primitive cell, in our DFT code (190 atoms): 28 s on one H200.", "r²SCAN in our DFT code: both charges' relaxations, the points of both curves, and the searches for lower electronic states (189 atoms): 726 s on 32 vCPUs (Intel Xeon 6975P-C).", "r²SCAN relaxation of the perfect supercell, and band edges in the primitive cell, in our DFT code (190 atoms): 12 s on 32 vCPUs (AMD EPYC)."]}